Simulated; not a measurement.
{"material": "amorphous Ge₄₇Sb₉Se₂₉Te₁₅", "nominal_atomic_percent": {"Ge": 47.0, "Sb": 9.0, "Se": 29.0, "Te": 15.0}, "how_its_cells_were_made": "A learned potential (a NEP) cooled 6 melts of about 100 atoms (starting temperature 1200 K) at 0.7 K/ps, under 0.3 GPa, and another, PET-MAD, annealed them. VASP, in r²SCAN+rVV10 without spin, then relaxed each glass's atoms and volume at 0 K. The melts were cooled under a load, which was chosen to bring six trial glasses near their measured densities. So fast a quench leaves more disorder than a real glass has, and the composition may really crystallise or unmix.", "cell": "Number 3 of 6. One cell's values scatter about the glass's.", "atoms_in_the_cell": {"Ge": 47, "Sb": 8, "Se": 29, "Te": 15}, "structure": {"method": "A learned potential's quench, last relaxed in r²SCAN+rVV10 by our DFT code.", "cubic_cell_side_angstrom": 13.943, "positions_angstrom": {"Ge": [[4.81, 8.29, 2.29], [1.24, 9.37, 1.81], [3.5, 10.3, 1.66], [1.54, 10.95, 12.48], [12.72, 5.94, 5.87], [5.74, 8.99, 4.46], [4.8, 9.87, 8.44], [6.13, 11.9, 13.28], [1.83, 13.06, 5.88], [9.39, 4.98, 11.13], [1.52, 3.47, 10.33], [0.38, 8.24, 8.0], [11.55, 8.57, 10.89], [5.18, 2.82, 10.75], [11.44, 9.46, 5.19], [2.83, 1.63, 4.04], [4.58, 2.2, 2.44], [9.56, 13.36, 5.6], [13.04, 10.54, 2.34], [12.27, 12.38, 10.21], [12.58, 4.95, 1.58], [4.27, 6.69, 10.06], [4.84, 11.26, 5.06], [6.37, 12.16, 6.79], [9.56, 3.75, 13.34], [7.75, 4.99, 2.34], [5.02, 8.75, 12.52], [6.62, 13.12, 9.24], [6.2, 0.24, 2.16], [10.5, 1.22, 3.96], [3.91, 10.81, 13.23], [8.1, 9.17, 3.75], [12.02, 12.32, 12.69], [11.27, 2.03, 13.76], [13.56, 2.7, 6.0], [4.25, 12.4, 2.87], [13.24, 12.75, 6.5], [1.63, 7.29, 3.07], [3.38, 0.21, 13.61], [13.36, 6.36, 3.47], [11.76, 0.27, 8.48], [11.05, 1.9, 10.26], [13.36, 4.58, 11.68], [2.55, 13.15, 8.91], [6.42, 8.03, 0.48], [2.69, 5.39, 6.14], [9.31, 10.84, 5.15]], "Sb": [[0.66, 8.51, 13.24], [9.92, 13.66, 13.81], [6.49, 8.64, 10.32], [1.25, 3.82, 4.25], [7.96, 6.67, 6.82], [3.57, 5.93, 1.81], [8.62, 9.35, 1.08], [8.2, 2.82, 8.41]], "Se": [[5.5, 7.39, 6.24], [3.46, 0.85, 6.22], [9.43, 13.49, 8.03], [7.28, 4.76, 9.94], [2.78, 10.92, 6.22], [7.97, 10.29, 7.08], [3.59, 4.38, 9.31], [12.9, 1.96, 11.94], [7.68, 4.15, 6.19], [7.1, 11.44, 1.53], [0.52, 5.67, 7.56], [10.97, 4.24, 9.49], [1.94, 13.37, 3.34], [11.61, 7.78, 6.94], [2.82, 8.38, 9.07], [12.92, 0.66, 4.82], [0.41, 5.2, 13.93], [5.81, 1.62, 8.63], [4.37, 11.93, 10.01], [11.48, 3.91, 5.97], [11.81, 8.33, 3.04], [8.98, 7.04, 4.47], [5.93, 0.36, 13.43], [2.27, 7.73, 5.3], [9.47, 7.38, 11.19], [9.0, 1.5, 11.34], [13.44, 7.33, 10.27], [7.23, 13.85, 5.23], [13.51, 10.7, 4.94]], "Te": [[0.39, 12.88, 13.82], [10.38, 5.97, 0.71], [7.86, 10.99, 11.55], [6.63, 5.52, 13.84], [3.08, 2.77, 0.41], [8.21, 2.48, 1.31], [5.2, 4.45, 3.71], [10.82, 12.93, 2.49], [0.36, 1.93, 8.44], [2.8, 1.1, 11.01], [3.22, 6.82, 12.54], [12.66, 2.38, 1.97], [10.76, 10.43, 9.26], [11.8, 9.73, 13.32], [0.75, 11.29, 9.93]]}}, "density": {"method": "The volume that VASP's r²SCAN+rVV10 gave after the learned potential's quench.", "known_error": "It was about 4% under the measured density in 32 chalcogenide glasses and films.", "g_per_cm3": 5.26}, "thermal_conductivity": {"method": "Calculated by the harmonic theory of Allen and Feldman, in r²SCAN+rVV10 without spin, by our plane-wave PAW DFT code. That relaxed the cell's atoms again at its volume, to 0.003 eV/Å, and found its force constants by perturbation theory, at 300 eV and Γ. They were interpolated to 4×4×4 wavevectors, with the long-ranged forces of the Born charges. A mode's diffusivity sums its couplings to the others by the heat flux, and we gave that sum's delta function a Gaussian's standard deviation of 0.39 meV, which is four spacings of the lower half of the modes. The modes have Bose–Einstein statistics, and the structure is frozen at every temperature. Anharmonicity, the long free paths of sound waves, any electrons' heat and a film's interfaces are left out.", "known_error": "It usually reads low, and it failed its check on changes. For about 35 chalcogenide glasses and films at room temperature, it gave a median of about 0.75 of the measured value, and 0.6 to 1.15 for eight in ten. Most bulk selenides read about 0.7, as did Ge₂Sb₂Te₅, the best-measured film, while one laboratory's films and two Te-rich glasses mostly read high. It followed the changes among bulk Ge–Ga–Se glasses, but among like tellurides it did worse than assuming none. Other temperatures are unchecked, and many such glasses soften or crystallise below 600 K.", "at_300_k_w_per_m_k": 0.195, "along_x_y_and_z_at_300_k_w_per_m_k": [0.19, 0.201, 0.192], "by_temperature_w_per_m_k": {"100 K": 0.175, "150 K": 0.186, "200 K": 0.191, "250 K": 0.193, "300 K": 0.195, "400 K": 0.196, "500 K": 0.197, "600 K": 0.197}}, "dielectric_response": {"method": "Perturbation theory in r²SCAN+rVV10 by our DFT code, on one shifted k-point, with the ions' part from the harmonic modes at Γ. One soft mode can dominate that part in a cell.", "known_error": "These weren't checked against measurements, and defect levels in a quenched cell's gap can inflate them. In 99 chalcogenide cells the electronic constant was a median 6% above that of a method in VASP, and the static one 9%. In this cell, the program warned that the k-points may be too few for this response.", "electronic_dielectric_constant": 16.4, "static_dielectric_constant": 28.0, "mean_born_charges_e": {"Ge": 1.73, "Sb": 1.65, "Se": -2.36, "Te": -1.74}}, "run_times": ["r²SCAN+rVV10 relaxation, perturbation theory with a field and Allen–Feldman sums in our DFT code (99 atoms): 997 s on 16 vCPUs (AMD EPYC)."]}